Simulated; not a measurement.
{"material": "amorphous SiO₂/largely crystalline HfO₂ with an oxide layer of 50% Sr and 50% Zr, at 10.9×10¹⁴ cations/cm²", "family": "thinner and thicker dipole layers between amorphous silica and largely crystalline hafnia", "design": {"dopant": "Zr", "codopant": "Sr", "share": 50, "cations": 12}, "added_cations_1e14_per_cm2": {"Sr": 5.44, "Zr": 5.44}, "method": "Learned potentials made this structure. NEP89 quenched the two films, and PET-MAD relaxed them, and then, with every mass set to 25 u, melted the middle of the stack at 5000 K, held it at 3200 K for 4.5 ps, cooled it to 1400 K in 9 ps and then to 100 K, and relaxed it. r²SCAN at 500 eV (PAW, Γ point, dipole correction) then relaxed it for up to 12 steps, towards 0.12 eV/Å. Atoms tagged 0 stayed where the potentials put them, and those tagged 2 moved as one body. The undoped stacks' and crystalline oxides' values were calculated beforehand in the DFT code, with the same PAW files. A threshold shift is the vacuum step of a blank, which is the same stack with a layer of HfO₂, less this stack's. The blank's layer has as many cations as this one. What HSE06 adds to the blank is taken from a blank with eight. No cell was tested for whether bonds still join the silica to the hafnia.", "check_against_measurements": "At this dose the method failed its check. With La, Al and Y, mean shifts from the blank were 0.37 V off, where predicting no shift gives 0.29, though the three came out in the measured order. From the stack with no layer, which wasn't the check's zero, they were 0.20 V off. The measured values were interpolated or scaled from other doses, and the other elements and quantities are unchecked at this one. Measured with Sr alone, in other stacks: the most negative of five caps of unknown dose (Kirsch et al., Applied Physics Letters, 2008), whose shifts were 0.25 to 0.6 V in size (Sivasubramani et al., VLSI Symposium 2007). No measured shift was compared for Zr.", "limits": "There is no silicon channel, gate metal or fixed charge, and the layer was put at the interface by hand. The potentials have no explicit long-range electrostatics. PET-MAD's energies favour large dipoles more than r²SCAN's do, so it probably exaggerates differences between layers. The slab's free faces can set its gap. The melt's height is fixed by an assumed volume for each oxide, which the added thickness mostly repeats.", "note": "This is one small glass. Its step scatters from glass to glass by 0.6 to 1.2 V, depending on the layer, so only the mean of many is a prediction. A state's shares are as the DFT code divides it among the atoms, and another division would give other shares.", "zero_of_the_shifts": "The blank only adds HfO₂ to HfO₂, which should shift nothing, yet its vacuum step lies 0.41 ± 0.05 V from that of the stack with no layer, for an unknown cause. So the zero of these shifts is unsure by about that much, and those from the blank were mostly more negative than the measured ones.", "threshold_shift_of_all_cells_V": {"mean": -0.906, "standard_error": 0.074, "cells": 127, "mean_from_the_stack_with_no_layer": -0.501}, "r2SCAN": {"vacuum_step_hafnia_less_silica_eV": -0.943, "slab_gap_eV": 4.143, "highest_filled_state_shares": {"O": 0.94, "Si": 0.05, "Hf": 0.0, "Zr": 0.0, "Sr": 0.01}, "lowest_empty_state_shares": {"O": 0.42, "Si": 0.0, "Hf": 0.51, "Zr": 0.03, "Sr": 0.03}, "threshold_shift_V": -0.835, "largest_force_left_eV_per_angstrom": 0.088, "dopants": {"Sr": {"effective_coordination_number": 5.4, "oxygen_bond_angstrom": 2.511, "share_of_its_oxygens_on_Si": 0.58, "share_of_its_oxygens_on_Hf": 0.35}, "Zr": {"effective_coordination_number": 4.93, "oxygen_bond_angstrom": 2.045, "share_of_its_oxygens_on_Si": 0.3, "share_of_its_oxygens_on_Hf": 0.48}}, "Si_O_Si_bridges": 41, "oxygens_on_one_Si": 14, "O_O_bonds": 0}, "structure_from_the_learned_potentials": {"cell_angstrom": [10.5, 10.5, 30.0], "elements": "O O O Si O O Si Si O O O O O O Si O O Si Si O O O Si O O Si Si Si Si O O O Si Si O O O O O O O O O Si O Si O O O O O O Si Si Si O Si O Si O Si O O Si O Si Si O O O O O O O Hf O O O Hf O O O Hf O O O O Hf Hf Hf O Hf Hf Hf O Hf Hf O Hf O Hf Hf O O O Hf Hf O O O O O Hf O O O Hf O O O Hf Hf O Hf O Hf Hf O O O O O O O O O Hf O O O O O O O O Zr Sr O O Zr O Sr O Zr Sr Zr O O O O O Sr Zr O O Sr O O O O Sr O O Zr", "tags": "001010111011001110000110000011110101011110001100110011000111111100001100212122211211121222112121112111212212211112122212222121111112221122221212111111111111111111111111111111", "positions_angstrom": [[1.993, 1.491, 8.675], [4.124, 2.274, 7.278], [7.4, 7.852, 11.753], [9.264, 4.665, 5.754], [6.463, 5.4, 11.343], [5.684, 2.677, 5.247], [4.671, 9.86, 9.339], [4.614, 2.243, 10.611], [8.197, 1.106, 10.026], [8.797, 4.752, 7.308], [2.787, 7.316, 11.952], [0.552, 5.652, 9.448], [2.145, 7.383, 7.738], [10.11, 0.345, 8.43], [5.939, 5.725, 9.782], [7.849, 6.242, 13.625], [3.662, 3.208, 9.636], [0.971, 0.713, 7.668], [4.201, 2.12, 5.672], [4.209, 0.537, 5.31], [8.827, 8.846, 5.763], [7.06, 0.727, 12.502], [8.671, 10.435, 9.027], [0.707, 1.694, 6.385], [6.186, 9.282, 5.743], [2.077, 8.446, 6.505], [9.853, 7.606, 6.073], [4.667, 9.713, 6.131], [7.502, 1.751, 11.364], [2.022, 9.788, 11.831], [6.54, 4.572, 8.788], [4.388, 5.855, 9.783], [0.854, 7.152, 8.703], [9.908, 4.83, 10.342], [7.365, 2.613, 7.377], [2.731, 1.171, 13.994], [4.688, 10.034, 7.719], [3.538, 8.846, 9.841], [9.049, 5.872, 11.236], [1.077, 8.081, 10.003], [9.814, 9.41, 13.544], [10.065, 7.369, 7.7], [2.804, 2.816, 5.099], [7.881, 3.848, 8.295], [4.362, 0.774, 10.053], [10.095, 3.01, 12.643], [1.689, 9.894, 7.11], [1.978, 3.761, 7.376], [8.526, 2.802, 12.129], [6.835, 7.05, 9.331], [3.549, 8.567, 5.83], [7.71, 10.076, 7.767], [2.366, 8.527, 10.918], [3.302, 2.634, 13.579], [2.926, 2.761, 8.245], [8.186, 3.61, 5.08], [1.425, 3.113, 5.991], [6.08, 9.441, 10.007], [10.422, 10.364, 16.987], [10.026, 3.719, 14.107], [7.247, 8.342, 10.205], [0.286, 3.935, 11.423], [8.961, 3.779, 9.535], [7.645, 6.241, 12.029], [9.304, 6.249, 5.337], [7.235, 2.443, 5.755], [7.643, 9.903, 6.156], [7.726, 0.898, 5.464], [0.186, 1.536, 12.859], [2.427, 3.976, 13.556], [0.268, 4.088, 5.42], [0.856, 7.983, 5.522], [8.172, 4.888, 24.867], [9.414, 10.151, 19.468], [1.628, 3.135, 24.491], [2.469, 6.088, 15.551], [8.17, 1.388, 24.863], [0.156, 10.136, 23.106], [9.543, 8.385, 23.392], [4.05, 1.383, 21.291], [4.977, 4.919, 17.222], [0.154, 3.137, 23.104], [5.258, 8.334, 19.385], [6.732, 1.362, 21.091], [9.137, 3.124, 19.276], [2.879, 10.143, 22.908], [4.0, 8.412, 21.228], [1.629, 10.136, 24.493], [1.629, 6.634, 24.487], [6.879, 6.635, 24.495], [3.967, 4.91, 21.041], [10.443, 4.886, 19.314], [4.295, 8.388, 23.389], [2.768, 10.153, 20.85], [2.923, 8.388, 24.859], [7.911, 10.155, 20.814], [7.767, 6.581, 20.788], [9.237, 8.325, 21.266], [6.876, 3.135, 24.492], [10.489, 6.632, 14.917], [7.823, 3.184, 20.803], [3.825, 4.507, 15.654], [0.48, 1.386, 24.919], [6.346, 6.569, 19.207], [2.923, 4.885, 24.857], [9.542, 1.386, 23.392], [10.433, 1.579, 19.605], [5.732, 8.389, 24.92], [5.405, 3.134, 23.101], [6.74, 8.456, 20.832], [9.245, 1.432, 21.3], [1.456, 4.96, 20.922], [5.29, 1.416, 19.679], [2.881, 6.637, 22.903], [0.15, 8.812, 17.474], [5.407, 6.637, 23.105], [4.29, 1.385, 23.392], [0.482, 4.888, 24.917], [10.32, 4.881, 17.279], [8.13, 10.136, 22.908], [6.878, 10.136, 24.491], [9.541, 4.886, 23.392], [8.173, 8.386, 24.865], [2.571, 3.205, 20.722], [0.482, 8.383, 24.918], [2.557, 6.667, 20.701], [10.287, 8.233, 19.458], [6.398, 3.079, 19.212], [8.873, 0.318, 16.887], [1.524, 1.276, 20.843], [9.218, 4.894, 21.184], [8.129, 6.636, 22.909], [0.157, 6.635, 23.098], [5.731, 4.886, 24.916], [6.665, 4.856, 20.977], [3.936, 10.241, 19.19], [4.294, 4.886, 23.387], [5.729, 1.385, 24.918], [2.876, 3.131, 22.904], [2.922, 1.387, 24.867], [5.484, 8.504, 17.386], [8.127, 3.139, 22.907], [1.481, 8.631, 20.556], [5.409, 10.137, 23.099], [6.585, 10.338, 19.017], [3.422, 7.297, 13.949], [6.277, 6.648, 15.834], [7.961, 8.387, 15.801], [0.584, 0.314, 15.584], [5.234, 4.814, 19.306], [4.446, 2.774, 14.749], [5.088, 0.046, 13.634], [8.667, 9.033, 9.84], [0.643, 4.783, 15.52], [2.345, 7.768, 17.166], [7.017, 9.837, 16.944], [6.329, 0.512, 15.659], [0.857, 0.709, 18.036], [3.971, 2.463, 12.078], [9.064, 6.639, 19.242], [1.135, 6.654, 19.108], [2.737, 4.983, 11.198], [1.184, 10.287, 13.598], [6.188, 2.546, 10.728], [2.263, 8.846, 14.636], [8.59, 1.081, 14.441], [1.157, 3.199, 19.249], [4.67, 5.681, 14.295], [4.986, 8.308, 14.328], [3.884, 2.928, 19.193], [2.704, 1.385, 16.608], [3.79, 6.857, 19.131], [2.128, 3.573, 16.27], [9.1, 7.759, 14.308]]}, "structure_after_r2SCAN": {"cell_angstrom": [10.5, 10.5, 30.0], "elements": "O O O Si O O Si Si O O O O O O Si O O Si Si O O O Si O O Si Si Si Si O O O Si Si O O O O O O O O O Si O Si O O O O O O Si Si Si O Si O Si O Si O O Si O Si Si O O O O O O O Hf O O O Hf O O O Hf O O O O Hf Hf Hf O Hf Hf Hf O Hf Hf O Hf O Hf Hf O O O Hf Hf O O O O O Hf O O O Hf O O O Hf Hf O Hf O Hf Hf O O O O O O O O O Hf O O O O O O O O Zr Sr O O Zr O Sr O Zr Sr Zr O O O O O Sr Zr O O Sr O O O O Sr O O Zr", "tags": "001010111011001110000110000011110101011110001100110011000111111100001100212122211211121222112121112111212212211112122212222121111112221122221212111111111111111111111111111111", "positions_angstrom": [[1.993, 1.491, 8.675], [4.124, 2.274, 7.278], [7.406, 7.86, 11.771], [9.264, 4.665, 5.754], [6.44, 5.405, 11.291], [5.684, 2.677, 5.247], [4.658, 9.871, 9.33], [4.613, 2.268, 10.575], [8.176, 1.174, 9.928], [8.797, 4.752, 7.308], [2.66, 7.339, 11.822], [0.559, 5.68, 9.445], [2.145, 7.383, 7.738], [10.11, 0.345, 8.43], [5.949, 5.759, 9.729], [7.744, 6.224, 13.611], [3.649, 3.228, 9.627], [0.971, 0.713, 7.668], [4.201, 2.12, 5.672], [4.209, 0.537, 5.31], [8.827, 8.846, 5.763], [6.967, 0.784, 12.342], [8.669, 10.453, 9.013], [0.707, 1.694, 6.385], [6.186, 9.282, 5.743], [2.077, 8.446, 6.505], [9.853, 7.606, 6.073], [4.667, 9.713, 6.131], [7.456, 1.814, 11.24], [2.009, 9.86, 11.75], [6.547, 4.613, 8.732], [4.402, 5.914, 9.71], [0.854, 7.152, 8.703], [9.888, 4.879, 10.315], [7.365, 2.613, 7.377], [2.631, 1.209, 13.879], [4.688, 10.034, 7.719], [3.497, 8.874, 9.787], [9.025, 5.901, 11.224], [1.0, 8.173, 9.935], [9.672, 9.544, 13.387], [10.065, 7.369, 7.7], [2.804, 2.816, 5.099], [7.881, 3.848, 8.295], [4.362, 0.782, 10.062], [10.042, 3.062, 12.528], [1.689, 9.894, 7.11], [1.978, 3.761, 7.376], [8.468, 2.857, 12.019], [6.886, 7.075, 9.332], [3.549, 8.567, 5.83], [7.71, 10.076, 7.767], [2.298, 8.592, 10.836], [3.215, 2.668, 13.5], [2.926, 2.761, 8.245], [8.186, 3.61, 5.08], [1.425, 3.113, 5.991], [6.047, 9.428, 10.023], [10.129, 10.626, 16.77], [9.886, 3.768, 13.978], [7.248, 8.368, 10.223], [0.279, 3.982, 11.359], [8.959, 3.806, 9.523], [7.605, 6.226, 12.016], [9.304, 6.249, 5.337], [7.235, 2.443, 5.755], [7.643, 9.903, 6.156], [7.726, 0.898, 5.464], [0.133, 1.597, 12.69], [2.324, 3.987, 13.373], [0.268, 4.088, 5.42], [0.856, 7.983, 5.522], [7.658, 5.22, 24.568], [8.951, 10.452, 19.181], [1.114, 3.467, 24.192], [2.228, 6.191, 15.3], [7.656, 1.72, 24.564], [-0.358, 10.468, 22.807], [9.029, 8.717, 23.093], [3.566, 1.695, 20.99], [4.67, 5.185, 17.027], [-0.36, 3.469, 22.805], [4.796, 8.635, 19.069], [6.247, 1.679, 20.836], [8.686, 3.438, 18.978], [2.365, 10.475, 22.609], [3.522, 8.746, 20.927], [1.114, 10.468, 24.194], [1.115, 6.966, 24.188], [6.365, 6.967, 24.196], [3.485, 5.244, 20.779], [10.002, 5.188, 19.083], [3.78, 8.72, 23.09], [2.299, 10.476, 20.539], [2.409, 8.72, 24.56], [7.433, 10.478, 20.511], [7.296, 6.908, 20.489], [8.738, 8.645, 20.974], [6.361, 3.467, 24.193], [10.301, 6.857, 14.772], [7.364, 3.495, 20.503], [3.577, 4.639, 15.482], [-0.034, 1.718, 24.62], [5.893, 6.88, 18.937], [2.409, 5.217, 24.558], [9.028, 1.718, 23.093], [9.976, 1.882, 19.323], [5.217, 8.721, 24.62], [4.89, 3.466, 22.802], [6.257, 8.79, 20.515], [8.759, 1.76, 20.991], [0.989, 5.265, 20.654], [4.856, 1.734, 19.406], [2.367, 6.969, 22.604], [-0.262, 9.069, 17.242], [4.893, 6.969, 22.806], [3.776, 1.717, 23.093], [-0.032, 5.22, 24.618], [10.004, 5.144, 17.041], [7.616, 10.468, 22.609], [6.364, 10.468, 24.192], [9.026, 5.218, 23.093], [7.659, 8.718, 24.566], [2.106, 3.505, 20.439], [-0.032, 8.715, 24.619], [2.099, 6.986, 20.418], [9.837, 8.535, 19.207], [5.962, 3.382, 18.94], [8.607, 0.64, 16.629], [1.039, 1.587, 20.586], [8.738, 5.215, 20.899], [7.615, 6.968, 22.61], [-0.357, 6.967, 22.798], [5.216, 5.218, 24.617], [6.198, 5.169, 20.703], [3.494, 10.566, 18.868], [3.78, 5.218, 23.088], [5.214, 1.717, 24.619], [2.362, 3.463, 22.605], [2.407, 1.719, 24.568], [5.184, 8.79, 17.107], [7.612, 3.471, 22.608], [1.009, 8.949, 20.308], [4.895, 10.469, 22.8], [6.176, 10.711, 18.717], [3.27, 7.402, 13.795], [6.062, 6.805, 15.697], [7.734, 8.582, 15.642], [0.4, 0.497, 15.404], [4.792, 5.117, 19.083], [4.254, 2.869, 14.749], [4.924, 0.074, 13.343], [8.655, 9.089, 9.882], [0.402, 4.947, 15.349], [1.815, 7.904, 16.83], [6.755, 10.078, 16.709], [6.136, 0.66, 15.332], [0.529, 0.944, 17.865], [4.039, 2.467, 12.07], [8.608, 6.948, 18.952], [0.673, 6.957, 18.871], [2.754, 5.02, 11.138], [1.042, 10.364, 13.473], [6.176, 2.629, 10.588], [2.11, 8.94, 14.53], [8.401, 1.291, 14.256], [0.699, 3.495, 18.988], [4.474, 5.767, 14.117], [4.863, 8.379, 14.089], [3.444, 3.25, 18.927], [2.475, 1.528, 16.486], [3.33, 7.174, 18.83], [1.848, 3.731, 16.101], [8.872, 7.931, 14.154]]}, "run_times": ["melt and quench of 2 cells with the learned potential PET-MAD, 64 runs (174 atoms): 2,868 to 5,263 s each on 4 vCPUs (AMD EPYC, Intel Xeon).", "r²SCAN relaxation, 127 runs (174 atoms): 126 to 1,047 s each on 16 vCPUs (AMD EPYC, Intel Xeon).", "HSE06 single point, 4 runs (174 atoms): 421 to 773 s each on 16 vCPUs (AMD EPYC)."]}